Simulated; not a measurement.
{"formula": "Hg2CdTe2Se", "space_group": "Cmc2_1", "property": "point defect", "of": {"defect": "Te vacancy"}, "method": {"name": "HSE06 supercell at one k-point, with the atoms held where r²SCAN+rVV10 left them after a search in PBEsol, and corrected for its size", "program": "VASP 6.6.1, with our DFT code for the band gap and the permittivities, and pydefect 0.10.1 for the correction", "known_error": "Seven anion vacancies' levels were 0.5 eV from measured ones on average; those tests had no host whose gap r²SCAN closes."}, "caution": "Some of these results are doubtful; see the notes after them.", "values": {"host_band_gap_eV": 0.48, "stable_charges": null, "transition_levels": [{"charges": "+2/+1", "above_valence_band_eV": null, "below_conduction_band_eV": null}, {"charges": "+1/0", "above_valence_band_eV": null, "below_conduction_band_eV": null}]}, "structure": {"cell": {"a": 13.534, "b": 7.8, "c": 7.412}, "sites": [["Hg", "8b", 0.162, 0.1741, 0], ["Cd", "4a", 0, 0.3512, 0.4734], ["Te", "8b", 0.1625, 0.1696, 0.6183], ["Se", "4a", 0, 0.3384, 0.1166]], "relaxed_in": "r²SCAN+rVV10", "starting_structure": "a calculated one from the Alexandria database"}, "ground_state": {"method": "r²SCAN+rVV10", "program": "our DFT code", "energy_above_hull_meV_per_atom": 36, "magnetic_order": "none"}, "notes_on_the_results": {"notes": ["Charges from +2 to 0 were calculated, in a supercell of 48 atoms whose images lie 10.8 Å apart. There, at one mean-value k-point, away from Γ, VASP relaxed eight defect structures with PBEsol, and then, with r²SCAN+rVV10, the best at each charge that the defect held. A relaxation stops, often at its first step in the second functional, once it is predicted to gain under 4 meV more in the first or 8 meV in the second, and that gain is counted. One that runs out of steps may have up to 50 meV left. The size correction (after Kumagai and Oba) uses a static permittivity taken as 14.9 to 16.5 by axis. In our DFT code's perturbation theory with r²SCAN a polar vibration is too near zero in frequency to fix the permittivity, and that vibration is taken as real and very soft. That functional gives this crystal a direct gap of only 0.08 eV, so the permittivity is a rough one, from a coarse k-mesh that avoids the points of high symmetry.", "VASP then ran HSE06 on two of the defect's structures and on the perfect cell, with the atoms held. Those are the states that were stable in r²SCAN or might become so, and the hybrid hasn't tested any other charge. The valence-band top is the perfect cell's highest level, moved by r²SCAN's step from its k-point to the true top, and the gap of 0.5 eV is HSE06's by our DFT code. Spin–orbit coupling is left out, and may narrow that gap by up to a few tenths of an eV.", "As the Fermi level rises through the gap, the defect's charge seems to go from +2 to +1, then 0. (+2/+1) isn't settled: at a charge of +1, not every starting structure settled in the search for a distortion that traps its electron. (+1/0) isn't settled: at a charge of +1, not every starting structure settled in the search for a distortion that traps its electron. It isn't known whether the defect can turn negative.", "Counting from the valence-band top, the study from r²SCAN+rVV10's energies, in the same gap, has (+2/0) unsettled at 0.30 eV.", "At a charge of +2, its 3 nearest Hg (at first 2.82 Å away) move about 0.65 Å outwards, and its nearest Cd (at first 2.83 Å away) moves about 0.6 Å outwards.", "In r²SCAN+rVV10 the crystal's bands meet or nearly do, so its step to the valence-band top is rough.", "The remaining notes are on the crystal's structure and ground state.", "The ground state's bands, in r²SCAN+rVV10, touch or overlap only slightly, and that functional can close a real gap."]}, "run_times": {"this_property": ["Our DFT code, r²SCAN single point (12 atoms, 3×3×3 k-mesh): 14 s on 4 vCPUs (AMD EPYC).", "Our DFT code, r²SCAN single point (12 atoms, 240 k-points): 23 s on 16 vCPUs (AMD EPYC).", "Our DFT code, r²SCAN single point with band energies (12 atoms, 120 k-points, bands at 122 k-points): 32 s on 16 vCPUs (AMD EPYC).", "Our DFT code, r²SCAN single point with band energies, 3 runs (12 atoms, bands at 4 k-points): from 28 s (60 k-points) to 39 s (120 k-points) on 4 vCPUs (AMD EPYC), summing to 1.8 min.", "Our DFT code, HSE06 single point (12 atoms, 36 k-points): 2.7 min on 16 vCPUs (AMD EPYC).", "Our DFT code, HSE06 single point with band energies (12 atoms, 36 k-points, bands at 4 k-points): 3.5 min on 16 vCPUs (AMD EPYC).", "Our DFT code, r²SCAN DFPT permittivity and Born charges with their ground state (12 atoms, 3×3×3 k-mesh): 5.9 min on 16 vCPUs (AMD EPYC).", "Our DFT code, r²SCAN DFPT Γ-point phonons with their ground state (12 atoms, 3×3×3 k-mesh): 42 min on 16 vCPUs (AMD EPYC).", "pydefect, finite-size charge corrections, 11 runs: 2 to 4 s each on 4 vCPUs, summing to 27 s.", "Its runs, timed or not, include those on the perfect crystal, and the semilocal search for the defect's structures."]}}